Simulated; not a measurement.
{"formula": "Cr3PdB3", "space_group": "Cmcm", "property": "magnetic moments under pressure", "method": {"name": "r²SCAN, from cells of slightly less and more volume with the shape and atoms relaxed, at 0 K", "program": "dft", "known_error": "In our tests of r²SCAN on three strongly magnetic metals, the net moment's fall with pressure was within 12% of the measured one in two of them, but three times too small in YFe₂, and in 29 crystals whose d ln m/d ln V was 1 or more, another meta-GGA found no magnetic order in half, and typically differed by a factor of two in the rest."}, "notes": ["r²SCAN can give V, Cr or Mn moments that are too large, or that the real metal lacks, and may then make it far too soft. In one test, on ten metals in which a third or more of the atoms were of those elements and had at least 1 μB, three bulk moduli were 24 to 43% below the measured ones, and the rest within 18%.", "The remaining notes are on the crystal's structure and ground state.", "r²SCAN puts the magnetic metals Cr, Fe and Co too low in energy beside many of their compounds, so one that has been made can seem unstable, most of all where that element is among its competing phases.", "r²SCAN can give a metal moments that are too large, or that the real one lacks, and can choose the wrong order."], "structure": {"cell": {"a": 3.176, "b": 8.191, "c": 10.811}, "sites": [["Cr", "4c", 0, 0.0037, 0.25], ["Cr", "8f", 0, 0.2906, 0.1189], ["Pd", "4a", 0, 0, 0], ["B", "4c", 0, 0.7155, 0.25], ["B", "8f", 0, 0.4038, 0.6168]], "relaxed_in": "r²SCAN", "starting_structure": "a guess, made by putting other elements into a known structure and scaling its cell"}, "values": {"log_moment_slope_with_log_volume": 2.23, "hydrostatic_bulk_modulus_GPa": 168}, "ground_state": {"method": "r²SCAN", "program": "dft", "energy_above_hull_meV_per_atom": 191, "magnetic_order": "antiferromagnetic"}, "notes_on_the_results": {"notes": ["With 2% less and more volume (steps of 0.02 in ln V), and the shape and atoms relaxed, in the same magnetic order, the pressure changes by +3.52 and −3.21 GPa, which is a bulk modulus of 168 GPa. Each 1% of volume changes a by 0.31%, b by 0.43% and c by 0.26%.", "The integral of the spin density's size, which is 1.15 μB per atom, changes by −4.61% when squeezed and by +4.32% when stretched, so d ln m/d ln V is 2.23."]}, "run_times": {"this_property": ["r²SCAN relaxation in a fixed cell, 6 runs (14 atoms, 648 k-points, spin-polarised): from 54 s (2 steps) to 2.9 min (5 steps) on 16 vCPUs (Intel Xeon), summing to 10 min."]}}